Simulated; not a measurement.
{"formula": "Ni3Pt4Si", "space_group": "I4/mmm", "property": "electric field gradients and quadrupole couplings", "method": {"name": "r²SCAN", "program": "our DFT code", "known_error": "These runs use our DFT code's usual PAW data, as the ground state did."}, "notes": ["The gradients are for atoms at rest. Vzz is the tensor's principal value of largest size. A coupling is the size of eQVzz/h, for the isotope's tabulated quadrupole moment Q (Stone, IAEA, INDC(NDS)-0833, 2021). A site's number counts its element's sites in the structure's order.", "Spin–orbit coupling is left out, which can move the gradients at and beside Pt. In our tests it moved some heavy elements' by next to nothing, and Bi's in Bi₂Se₃ by over half.", "We haven't compared a gradient at Pt with measurement, so the known error doesn't cover it.", "The gradients are those of the magnetic state, whose order, uneven filling of the orbitals or slight distortion can give a site a gradient or an asymmetry that the structure's symmetry forbids. Where it makes a site's atoms differ, the largest is given. An NQR line leaves out the hyperfine field of that order, which would split it.", "The remaining notes are on the crystal's structure and ground state.", "r²SCAN can give a metal moments that are too large, or that the real one lacks, and can choose the wrong order."], "caution": "Some of these results are doubtful; see the notes after them.", "values": {"sites": {"Ni1": {"Vzz_1e21_V_per_m2": -0.45, "asymmetry": 0.0, "isotope": "61Ni", "quadrupole_coupling_size_MHz": 1.78, "highest_NQR_line_MHz": 0.89}, "Ni2": {"Vzz_1e21_V_per_m2": null}, "Pt": {"Vzz_1e21_V_per_m2": -11.3, "asymmetry": 0.77, "Vzz_axis": "at right angles to c"}, "Si": {"Vzz_1e21_V_per_m2": -0.93, "asymmetry": 0.0}}}, "structure": {"cell": {"a": 3.866, "c": 14.087}, "sites": [["Ni", "2a", 0, 0, 0], ["Ni", "4e", 0, 0, 0.2487], ["Pt", "8g", 0, 0.5, 0.1215], ["Si", "2b", 0, 0, 0.5]], "relaxed_in": "r²SCAN", "starting_structure": "a calculated one from the Alexandria database"}, "ground_state": {"method": "r²SCAN", "program": "our DFT code", "energy_above_hull_meV_per_atom": 74, "magnetic_order": "ferromagnetic"}, "notes_on_the_results": {"notes": ["In 10²¹ V/m², Vzz comes out as −0.62 (asymmetry 0.00) at Ni2. That isn't given as a value, since it changes much with the k-points.", "By Löwdin's projections in our DFT code, Pt's d orbitals hold 9.01 electrons, and dxy + dx²−y² − (dxz + dyz)/2 − dz² is +0.01, with z along the axis of Vzz. These counts move charge from anions to cations, so they compare only between sites with like neighbours, and to about 0.03 electron. A positive imbalance makes Vzz more positive, but uneven p orbitals, which aren't counted, often outweigh it.", "The gradient at Pt is what is left of large parts that cancel.", "The gradient at Ni1 is less sure than the known error says. In our repeats of gradients over 0.3 × 10²¹ V/m² that passed our other checks, our DFT code's and VASP's sizes differed by over a quarter at 17 of 48 sites of Ni, against 4% of the sites of most other elements.", "At Ni1 and Si, a coarser mesh of k-points may change the gradient by up to a quarter, or by 0.04 × 10²¹ V/m² where it is small."]}, "run_times": {"this_property": ["Our DFT code, r²SCAN single point with electric field gradients (8 atoms, 3,888 k-points, spin-polarised): 91 s on 16 vCPUs (Intel Xeon).", "Our DFT code, r²SCAN single point with electric field gradients on a coarser k-mesh as a check (8 atoms, 1,728 k-points, spin-polarised): 2.2 min on 4 vCPUs (Intel Xeon).", "Our DFT code, r²SCAN single point (8 atoms, 972 k-points, spin-polarised): 2.8 min on 4 vCPUs (AMD EPYC).", "Together these used 44 vCPU-minutes."]}}